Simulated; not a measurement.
{"formula": "C10H13ClO2", "space_group": "P2_1", "property": "refractive index and optical absorption", "method": {"name": "r²SCAN+rVV10 by independent particles, moved to HSE06's gap, without excitons, local fields, phonons or spin–orbit coupling", "program": "dft", "known_error": "In our tests on three crystals of molecules or rare-gas atoms the refractive index was 6 to 9% too high, partly because their relaxed cells are denser than the measured ones."}, "notes": ["Local fields, which are strong in a molecule or a molecular ion, would lower the index most along its bonds, and can halve the birefringence, though they hardly changed a carbonate's.", "The onsets rest on HSE06's gap, which is too narrow in such crystals, and leave out excitons, which lower a real edge and so take back much of that error, or reverse it. In our two tests, that gap lay 0.3 and 0.4 eV above the measured edge of absorption.", "Coordinates of k are in the reciprocal axes of the conventional cell.", "The remaining notes are on the crystal's structure and ground state.", "In a crystal of molecules, the gap in r²SCAN+rVV10 was typically 35 to 45% narrower than by G₀W₀ in our tests."], "structure": {"cell": {"a": 5.906, "b": 8.678, "c": 9.475, "beta": 106.32}, "sites": [["C", "2a", 0.0179, 0, 0.3369], ["C", "2a", 0.0536, 0.0901, 0.0932], ["C", "2a", 0.111, 0.585, 0.2122], ["C", "2a", 0.1429, 0.089, 0.246], ["C", "2a", 0.168, 0.1694, 0.0055], ["C", "2a", 0.311, 0.8404, 0.7023], ["C", "2a", 0.3501, 0.1698, 0.311], ["C", "2a", 0.3628, 0.2905, 0.5342], ["C", "2a", 0.375, 0.2499, 0.0743], ["C", "2a", 0.469, 0.2526, 0.2266], ["H", "2a", -0.0838, 0.3816, 0.6479], ["H", "2a", 0.1075, 0.5274, 0.9563], ["H", "2a", 0.1706, 0.4933, 0.7183], ["H", "2a", 0.0833, 0.463, 0.1843], ["H", "2a", 0.1414, 0.6006, 0.3302], ["H", "2a", 0.0445, 1.0502, 0.4458], ["H", "2a", 0.1699, 0.2947, 0.5018], ["H", "2a", 0.1701, 0.8079, 0.7503], ["H", "2a", 0.2641, 0.6267, 0.18], ["H", "2a", 0.2542, 0.8171, 0.585], ["H", "2a", 0.3377, 0.9647, 0.7191], ["H", "2a", 0.4308, 0.4007, 0.5073], ["H", "2a", 0.427, 0.2696, 0.6522], ["O", "2a", 0.094, 0.1729, 0.8568], ["O", "2a", 0.4425, 0.1652, 0.4621], ["Cl", "2a", 0.5193, 0.3498, 0.9662]], "relaxed_in": "r²SCAN+rVV10", "starting_structure": "a measured one from the Crystallography Open Database"}, "values": {"refractive_index_at_long_wavelengths": 1.72, "electronic_permittivity": 2.96, "refractive_index_at_589_nm": 1.76, "refractive_index_at_589_nm_by_polarisation": {"along b": 1.66, "nearly perpendicular to the bc plane": 1.75, "at 5° from c": 1.86}, "birefringence_at_long_wavelengths": 0.174, "birefringence_at_589_nm": 0.195, "abbe_number": 26, "onset_of_direct_absorption_at_1_per_μm_eV": 4.7, "onset_above_band_gap_eV": 0.01, "onset_of_direct_absorption_at_10_per_μm_eV": 4.72, "direct_absorption_at_589_nm_per_μm": 0, "efficiency_of_an_ideal_solar_cell_0.5_μm_thick_by_direct_absorption_percent": 0.0}, "ground_state": {"method": "r²SCAN+rVV10", "program": "dft", "energy_above_hull_meV_per_atom": 197, "magnetic_order": "none"}, "notes_on_the_results": {"notes": ["Every transition is moved up by 0.81 eV, which makes the least direct gap 4.70 eV, as in HSE06. That is also its band gap, to within 0.02 eV.", "The transition across r²SCAN+rVV10's least direct gap, at the zone-boundary point k = (0.5, 0, 0), is weak: its Kane energy 2|p|²/m is 0.44 eV, as a mean over polarisations. The first transition at that point whose mean Kane energy is 1 eV or more lies 0.04 eV higher. But absorption is strong just above that gap, so the transition across the least direct gap doesn't describe the edge.", "Some polarisation reaches 1 per μm at 4.70 eV, and at 4.79 eV all of them do, a spread of 0.09 eV. The first polarisation lies along b and the last at 36° from c, 90° apart.", "Up to 12 eV, the mean ε₂, smoothed by 0.1 eV, has peaks of 2.4 at 4.9 eV, 4.7 at 5.6 eV, 3.1 at 6.3 eV and 0.94 at 8.0 eV.", "The remaining notes are on the crystal's structure and ground state.", "Its volume ends 9% smaller than in the measured structure from which it began. The calculation leaves out thermal and zero-point expansion."]}, "run_times": {"this_property": ["HSE06 single point with band energies (52 atoms, 16 k-points, bands at 6 k-points): 33 s on 16 vCPUs (AMD EPYC).", "r²SCAN+rVV10 single point with independent-particle optics (52 atoms, 40 k-points, 191 bands, k·p interpolation between the k-points): 49 s on 16 vCPUs (AMD EPYC).", "r²SCAN+rVV10 single point with independent-particle optics (52 atoms, 40 k-points, 1 k-point for the optics, 76 empty bands): 33 s on 16 vCPUs (AMD EPYC).", "Together these used 31 vCPU-minutes."]}}